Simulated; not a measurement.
{"formula": "ErNiAl", "space_group": "P-62m", "property": "relaxed structure and formation energy", "method": {"name": "r²SCAN", "program": "our DFT code", "known_error": "On compounds of trivalent lanthanides with 4f in the core in our tests, it missed measured volumes by 1.5% and five formation enthalpies by 0.1 eV per atom on average. Its competing phases and elements may have used one too. Put on one zero, their energies agreed within 0.13 meV per atom in nine of ten, but about one magnetic run in fifty ended in another state."}, "notes": ["A learned potential took the relaxation's first steps, and DFT finished it. No distortion of lower symmetry was looked for, except any that an order of spins or orbitals brings, so the crystal may be unstable against one.", "The hull is built from a list of measured and predicted phases of these elements, in the same method. Most of those were relaxed by a learned potential and then loosely by DFT, which in a few left the potential's cell as it was.", "The states at the Fermi level are averaged over about 0.1 eV.", "A label such as Ni1 counts that element's sites, in the structure's order.", "The formation energy is relative to hcp Er (taken without spin, though weak 5d moments would lower it by about 20 meV per atom), ferromagnetic fcc Ni and fcc Al.", "A real form can lie above another if it is made at high pressure or temperature. DFT can also misrank two forms, as r²SCAN puts rutile above anatase, and hcp Co above bcc.", "Er is calculated as trivalent, with its 4f electrons held in the core, so their moment and levels are left out. Its PAW file is pslibrary's, regenerated with an added f projector that was set by agreement with VASP.", "Holding 4f in the core leaves false steps in formation energy from one lanthanide to the next. The energy above the hull mostly cancels these steps. A frozen 4f shell overstates the lanthanides' contraction. In our r²SCAN tests against measured cells, insulators' volumes were typically 2% too large with Pr or Nd and 1 to 2% too small with Dy to Tm, against 0.5% too large with Y, La or Lu."], "values": {"formation_energy_eV_per_atom": -0.639, "energy_above_hull_meV_per_atom": 8, "band_gap_eV": 0.0, "states_at_fermi_level_per_eV_per_atom": 0.73, "unenhanced_sommerfeld_coefficient_mJ_per_K2_per_mol_of_atoms": 1.73, "density_g_per_cm3": 8.02, "volume_Å3_per_atom": 17.46, "magnetic_order_without_4f_moments": "none", "dimensions_of_bonding": 3, "is_polar": false, "nearest_neighbours_Å": {"Ni–Al": 2.5, "Er–Ni": 2.81}, "neighbours": {"Er": "5 Ni (4 at 2.81 and 1 at 2.90 Å), 6 Al (2 at 3.05 and 4 at 3.14 Å) and 4 Er at 3.61 Å", "Ni1": "6 Al at 2.50 Å and 3 Er at 2.90 Å", "Ni2": "3 Al at 2.71 Å and 6 Er at 2.81 Å", "Al": "4 Ni (2 at 2.50 and 2 at 2.71 Å), 2 Al at 2.84 Å and 6 Er (2 at 3.05 and 4 at 3.14 Å)"}, "shortest_distances_of_other_pairs_Å": {"Ni–Ni": 3.77}, "lowest_mixture_of_other_formulas": [{"formula": "Er2Ni2Al", "space_group": "Immm", "share_of_atoms": 0.556, "formation_energy_eV_per_atom": -0.584, "structure_is_from": "the Materials Project"}, {"formula": "ErNiAl2", "space_group": "Cmcm", "share_of_atoms": 0.444, "formation_energy_eV_per_atom": -0.694, "structure_is_from": "the Materials Project"}], "energy_above_that_mixture_meV_per_atom": -6}, "structure": {"cell": {"a": 6.933, "c": 3.774}, "sites": [["Er", "3f", 0.4176, 0, 0], ["Ni", "1a", 0, 0, 0], ["Ni", "2d", "1/3", "2/3", 0.5], ["Al", "3g", 0.7636, 0, 0.5]], "relaxed_in": "r²SCAN", "before_relaxation": {"source": "a calculated one from the Materials Project", "space_group": "P-62m", "cell": {"a": 6.852, "c": 3.858}, "sites": [["Er", "3f", 0.417, 0, 0], ["Ni", "1a", 0, 0, 0], ["Ni", "2d", "1/3", "2/3", 0.5], ["Al", "3g", 0.7654, 0, 0.5]]}}, "notes_on_the_results": {"notes": ["The crystal lies 8 meV per atom above another structure of this formula, one built by analogy with a form of ErNiGa, in space group Pnma. That structure has a formation energy of −0.647 eV per atom and 17.4 Å³ per atom, and is listed with 12 atoms in its primitive cell. On its own mesh of k-points, that structure's gap is zero in r²SCAN.", "The relaxed crystal is itself among the listed phases, one from the Materials Project, and the Materials Project or the COD lists a sample in its space group.", "No lower state came from starting with parallel spins."]}, "run_times": {"relaxation_and_ground_state": ["The learned potential PET-OMat, first guess at the structure, which DFT may not use (9 atoms): 11 s on 4 vCPUs (AMD EPYC).", "Our DFT code, r²SCAN single point, 5 runs (9 atoms): from 11 s (250 k-points, light settings) to 20 s (112 k-points, spin-polarised) on 4 vCPUs (AMD EPYC), summing to 87 s.", "Our DFT code, r²SCAN relaxation (9 atoms, 270 k-points, 6 steps): 23 s on 4 vCPUs (AMD EPYC).", "Our DFT code, r²SCAN relaxation (9 atoms, 637 k-points, 6 steps): 14 s on 16 vCPUs (AMD EPYC).", "Our DFT code, r²SCAN single point with band energies (9 atoms, 396 k-points, bands at 144 k-points): 12 s on 16 vCPUs (AMD EPYC).", "Together these used 15 vCPU-minutes."]}}